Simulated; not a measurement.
{"formula": "Mg3ZrTi2N6", "space_group": "C2/m", "property": "band gap under pressure", "method": {"name": "r²SCAN, from cells of slightly less and more volume with the shape and atoms relaxed, at 0 K", "program": "dft", "known_error": "In our tests of r²SCAN on nine mostly stiff crystals without moments, the gap's dE/d ln V was on average 1.0 eV from the measured one and its dE/dP 7 meV per GPa, though a soft crystal's error per GPa can be many times that."}, "caution": "Some of these results are doubtful; see the notes after them.", "structure": {"cell": {"a": 5.337, "b": 9.25, "c": 5.338, "beta": 109.42}, "sites": [["Mg", "2a", 0, 0, 0], ["Mg", "4g", 0, 0.3308, 0], ["Zr", "2d", 0, 0.5, 0.5], ["Ti", "4h", 0, 0.1667, 0.5], ["N", "4i", 0.2332, 0, 0.7341], ["N", "8j", 0.2505, 0.1723, 0.2684]], "relaxed_in": "r²SCAN", "starting_structure": "a calculated one from the Alexandria database"}, "values": {"gap_slope_with_pressure_meV_per_GPa": -4.8, "gap_slope_with_log_volume_eV": 1.0, "least_direct_gap_slope_with_log_volume_eV": 0.79, "hydrostatic_bulk_modulus_GPa": 205}, "ground_state": {"method": "r²SCAN", "program": "dft", "energy_above_hull_meV_per_atom": 27, "band_gap_eV": 0.87, "magnetic_order": "none"}, "notes_on_the_results": {"notes": ["With 2% less and more volume (steps of 0.02 in ln V), and the shape and atoms relaxed, the pressure changes by +4.27 and −3.94 GPa, which is a bulk modulus of 205 GPa. Each 1% of volume changes a by 0.30%, b by 0.31% and c by 0.37%, and the angles too.", "The r²SCAN gap changes by −21 meV when squeezed and by +19 meV when stretched, so dE/d ln V is 1.00 eV and dE/dP is −4.8 meV per GPa.", "The least direct gap changes by −17 meV when squeezed and by +15 meV when stretched, so its dE/d ln V is 0.79 eV and its dE/dP is −3.8 meV per GPa.", "A slope of under 1 eV in the volume is within the method's error, so even its sign is unsure.", "The remaining notes are on the crystal's structure and ground state.", "At its size, the gap in r²SCAN is typically 20 to 40% too narrow, by our tests, and can be under half the real one."]}, "run_times": {"this_property": ["r²SCAN relaxation in a fixed cell, 7 runs (12 atoms, 288 k-points): from 7 s (1 step) to 14 s (5 steps) on 16 vCPUs (AMD EPYC), summing to 76 s.", "r²SCAN single point with band energies, 3 runs (12 atoms, 192 k-points): from 12 s to 14 s (both of those: bands at 68 k-points) on 4 vCPUs (AMD EPYC), summing to 39 s.", "Together these used 23 vCPU-minutes."]}}